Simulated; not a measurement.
{"formula": "Ba3Fe2InO9", "space_group": "P-3m1", "property": "magnetocrystalline anisotropy and orbital moments", "method": {"name": "r²SCAN with spin–orbit coupling, by second variation with a local stand-in for r²SCAN's exchange–correlation kernel in the spins' response", "program": "dft", "known_error": "On 20 ferromagnetic metals in our tests, given their measured structures and orders, it had the measured easy direction for 15 and the anisotropy constant within a factor of two for 10, but another order can reverse its sign."}, "notes": ["The finest k-mesh has 1,944 points, with 114 empty bands and a smearing of 0.1 eV.", "An element's sites are numbered as they come in the structure.", "The remaining notes are on the crystal's structure and ground state.", "r²SCAN+U can choose the wrong magnetic order, or give one to a crystal that really has none."], "caution": "The crystal's structure or ground state is in some doubt; see the notes after the results.", "structure": {"cell": {"a": 5.694, "c": 6.992}, "sites": [["Ba", "1a", 0, 0, 0], ["Ba", "2d", "1/3", "2/3", 0.3273], ["Fe", "2d", "1/3", "2/3", 0.8352], ["In", "1b", 0, 0, 0.5], ["O", "3e", 0.5, 0, 0], ["O", "6i", 0.1753, 0.8247, 0.6803]], "relaxed_in": "r²SCAN+U (U = 2.5 eV on Fe)", "starting_structure": "a calculated one from the Alexandria database"}, "values": {"anisotropy_constant_MJ_per_m3": null}, "ground_state": {"method": "r²SCAN+U", "program": "dft", "energy_above_hull_meV_per_atom": 49, "magnetic_order": "ferromagnetic"}, "notes_on_the_results": {"notes": ["None of the figures below is given as a value, since it is an oxide or a halide that comes out as a metal, which is often false and then spoils the anisotropy.", "Spin–orbit coupling is added to the collinear state by second variation. In r²SCAN the spin moments within atomic spheres are Fe 2.98, O1 0.05, O2 0.03 μB. This calculation leaves out the U, so its moments and gap differ from the ground state's. The net spin moment gives μ₀M = 0.42 T.", "The easy axis comes out as c. Spins at right angles to it, along a, cost 0.0088 meV per magnetic atom more, so K = 0.0143 MJ/m³, to within about 0.0134 from the k-points and their smearing.", "Orbital moments within atomic spheres, in second variation, with the spins along c and then along a, and positive where parallel to the atom's spin: Fe 0.009 and 0.009 μB.", "The remaining notes are on the crystal's structure and ground state.", "The Fe ions lie on a symmetry axis and, by a rough count from the net moment, may have their d level partly filled, and no run started from a Jahn–Teller distortion that alternates from ion to ion. So r²SCAN+U could have missed a gap that needs such a distortion, or an order of the orbitals or charges.", "The crystal comes out as a metal with its U, which suits insulators: a U favours moments, and an order of charges or orbitals that would open a gap can be missed."]}, "run_times": {"this_property": ["r²SCAN single point with force-theorem magnetic anisotropy, 2 runs (15 atoms, 243 k-points, spin-polarised): 40 s and 3.0 min (1,944-point k-mesh for the non-self-consistent bands) on 16 vCPUs (Intel Xeon).", "pymatgen, Ewald sums of magnetic dipoles: 1 s on 4 vCPUs (AMD EPYC).", "Together these used 58 vCPU-minutes."]}}